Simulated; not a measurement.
{"formula": "Ag2MgF5", "space_group": "Pbcn", "property": "orbital make-up of the electronic states", "method": {"name": "r²SCAN, with Löwdin's projections of the states", "program": "our DFT code", "known_error": "In our tests on 61 crystals, our DFT code and VASP agreed within 0.05 eV on a centre and 1 point on a share nine times in ten, but another choice of orbitals often changes a share by 10 to 60% of itself, and typically moves a centre by 0.1 eV, or by 0.3 for an early metal's d and 0.7 for a metal's p."}, "notes": ["Our DFT code projects the states on free atoms' orbitals, made orthogonal by Löwdin's method, and our own script averages over energy, so counts and shares are approximate.", "A shell's centre is the mean energy of the middle 80% of its filled states, over all its element's atoms, and its marks are the means around their 10% and 90% points. Its count includes its share of the bonds, so a formally empty shell has one too.", "What a shell has below the lowest energy that is counted, as in the 2s bands of N, O and F, is left out, so its count can be short.", "Energies are from the Fermi level, and states are counted down to −12 eV. A shell may have gaps between its marks, so its centre is a mean and needn't be a level. Weight in a distant band can pull a mark far out, and the centre too.", "Densities of states are of both spins, and are converged to about 5%, except beside narrow peaks and in dips. Those at the Fermi level are averaged over about 0.1 eV, so beside a steep edge they take in its tail.", "The rest of the states lies in shells that aren't named, such as most elements' outer s, or in no orbital, as between the atoms. Most metals' empty p shells aren't projected on, so their neighbours' counts and shares take in part of that weight.", "The remaining notes are on the crystal's structure and ground state.", "Without a U, r²SCAN can turn an insulating oxide or halide with moments into a metal.", "r²SCAN can give a metal moments that are too large, or that the real one lacks, and can choose the wrong order."], "structure": {"cell": {"a": 8.228, "b": 10.079, "c": 5.485}, "sites": [["Ag", "8d", 0.1305, 0.1389, 0.0676], ["Mg", "4c", 0, 0.5639, 0.25], ["F", "4c", 0, 0.963, 0.25], ["F", "8d", 0.1117, 0.4229, 0.4297], ["F", "8d", 0.1822, 0.3118, 0.8461]], "relaxed_in": "r²SCAN", "starting_structure": "a calculated one from the Alexandria database"}, "values": {"filled_shells": {"Ag 4d": {"electrons_per_atom": 9.6, "centre_eV": -2.05, "lower_mark_eV": -4.5, "upper_mark_eV": -0.7}, "F 2p": {"electrons_per_atom": 5.7, "centre_eV": -3.48, "lower_mark_eV": -5.1, "upper_mark_eV": -1.4}}, "states_at_the_fermi_level_per_eV_per_atom": 0.12, "mean_states_per_eV_per_atom_in_ranges_from_the_fermi_level": {"−1.5 to 0 eV": 0.68, "−0.3 to 0 eV": 0.28, "0 to 0.3 eV": 0.24, "0 to 1.5 eV": 0.083}, "shares_at_the_fermi_level_percent": {"Ag 4d": 66, "F 2p": 31, "the rest": 3}, "states_at_the_fermi_level_per_eV_per_atom_of_its_element": {"Ag 4d": 0.32, "F 2p": 0.061}}, "ground_state": {"method": "r²SCAN", "program": "our DFT code", "energy_above_hull_meV_per_atom": 104, "magnetic_order": "ferromagnetic"}, "notes_on_the_results": {"notes": ["Within 1.5 eV of the Fermi level the density of states, per eV and atom and averaged over about 0.1 eV, is highest (1.42) at the lower end of that range. Within 1.5 eV of the Fermi level it is lowest (0.000) at +1.40 eV."]}, "run_times": {"this_property": ["Our DFT code, r²SCAN single point with density of states (32 atoms, 140 k-points, 672-point k-mesh for the density of states, spin-polarised): 5.8 min on 16 vCPUs (Intel Xeon)."]}}